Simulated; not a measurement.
{"property": "binding of a point defect to a dislocation", "host": "GaAs", "host_structure": "zinc-blende", "dislocation": "perfect screw dislocation", "burgers_vector": "1/2⟨110⟩, 4.01 Å long", "line": "⟨110⟩", "form": "glide set, reconstructed with a double period, which in r²SCAN lies 0.04 eV/Å above the lowest form found", "defect": "As vacancy", "series": ["Substitutes for As, and its vacancy, at the perfect screw dislocation (glide set) in GaAs, by defect", "As vacancy at the dislocations of GaAs, by dislocation"], "definition": "The defect's energy in the perfect crystal less that at its best place found at the core, each over the same cell without it, so that a positive value means attraction. The defect is defined by the atoms added and removed, and may take any shape. The main value has the Fermi level at the middle of each method's own gap, and on each side the charge that HSE06 makes stable there, among those found. The cores' own bands keep their filling.", "cell": "A periodic cell of 576 atoms, 16.0 Å long along the line, has two straight dislocations of opposite sign. Each lies 20 Å from the nearest other, and the cell was strained to cancel its mean stress, except along the line. They were begun undissociated, and the cell is too small for widely split partials. One dislocation takes the defect.", "method": "Plane-wave PAW DFT in our DFT code, at 0 K, with no vibrations or spin–orbit coupling. Every run has a cutoff of 330 eV (the middle of its fade, and below the program's default for many elements), with our DFT code's larger frozen core for As, and Gaussian smearing of 0.01 eV. r²SCAN relaxed the structures, at its own lattice. The values in HSE06 and a dielectric-dependent r²SCAN hybrid (8.6% exact exchange, which is 1/ε∞ in r²SCAN) are single points on those. Each supercell's energy follows our DFT code's search for lower electronic states, magnetic ones included. The reference is a perfect supercell of 576 atoms with the same length along the line. Forces are under 0.02 eV/Å, at the k-point (¼, ¼, ¼). Charged cells have Kumagai and Oba's correction, with r²SCAN's static permittivity (a mean of 13.7), and the two cells are aligned by the potential at the atoms farthest from the cores. A charge counts only where our own test finds its carriers bound to the defect, and not spread through the cell or along a core. A carrier that only a hybrid's own relaxation would trap is missed.", "search": "At the core the learned potential PET-MAD made 63 relaxations, from unlike sites and from random leaps. At each charge of the main search another learned potential relaxed 43 starts. In 128 more in all, a neighbour had filled the vacancy. DFT relaxed 36 structures: the lowest of those and some sites picked for their strain or bonding, and at other charges its own lowest and some with a bond opened. The perfect crystal was searched likewise, with 31 in DFT.", "known_errors": "This kind of calculation missed its small check against measurements. In Si, r²SCAN binds neutral O 44% and neutral B 90% more strongly than measured, and neutral Au 53% more weakly, though measurements average over sites. A weaker check of sites, mostly against images of nitride alloys, passed with 9 of 10: in eight cases in GaN, AlN and diamond (four from one experiment) r²SCAN puts the solute on the observed side of the core, as its size alone would, and in GaN it picks the dislocation that gathers more Al, but not the one that gathers more Mg. Binding energies in other hosts, and the charge levels, are unchecked. In 15 repeats, a cell with 1.8 times the atoms changed r²SCAN's binding by 0.025 eV (3%) on average, and by up to 0.08 eV (20%) for a charged dopant in GaAs. In 5, a longer line changed it by 0.016 eV (1%) on average. In 29 random cases, two searches from different seeds, one twice as wide and neither with exchanges of atoms, gave main values within 0.05 eV in 25. For a vacancy and an interstitial in SiC they differed by 0.6 and 0.7 eV (19 and 66%). In 6 cases the energy at some charge differed by over 0.1 eV, so the other charges and the levels are less sure. On 67 bindings in 14 semiconductors, r²SCAN in VASP differed by 0.024 eV (2%) on average, and at most by 0.18 eV (43%), for Cu in InP. That leaves out five in which VASP ended in another spin state, and those in which it gave no value. In 58 tests of r²SCAN, PBEsol and RPBE on small cells, these settings gave forces within 0.5% of those at 600 eV with the default cores.", "charge": {"at_the_core": -1, "in_the_perfect_crystal": 1}, "binding_energy_eV": {"r²SCAN": 2.1, "HSE06": 2.06, "dielectric-dependent r²SCAN hybrid": 2.16}, "agreement": "All find attraction. They span 0.10 eV, or 5% of their mean size.", "by_charge": {"+3": {"r²SCAN at the core": "4 Ga + 1 As at 2.95–3.68 Å from the defect's middle, 0.0 μB, but not stable while the clean core is neutral, so the core itself may hold these carriers", "r²SCAN in the perfect crystal": "4 Ga at 2.98 Å from the defect's middle, 0.0 μB, and metastable, as freeing carriers to a band gains 0.31 eV"}, "+2": {"r²SCAN at the core": "4 Ga + 1 As at 2.94–3.54 Å from the defect's middle, 1.0 μB, but not stable while the clean core is neutral, so the core itself may hold these carriers", "r²SCAN in the perfect crystal": "4 Ga at 2.69–2.74 Å from the defect's middle, 1.0 μB, and metastable, as freeing carriers to a band gains 0.28 eV"}, "+1": {"r²SCAN at the core": "1 Ga + 2 As at 1.11–2.69 Å from the defect's middle, 0.0 μB", "r²SCAN in the perfect crystal": "2 Ga at 2.01–2.03 Å from the defect's middle, 0.0 μB", "binding_eV": {"r²SCAN": 1.7, "HSE06": 1.77}}, "0": {"r²SCAN at the core": "1 Ga + 2 As at 1.83–2.42 Å from the defect's middle, 1.0 μB", "r²SCAN in the perfect crystal": "3 Ga at 1.98–2.28 Å from the defect's middle, 1.0 μB", "binding_eV": {"r²SCAN": 2.03}}, "−1": {"r²SCAN at the core": "3 Ga + 1 As at 2.16–2.66 Å from the defect's middle, 0.0 μB", "r²SCAN in the perfect crystal": "4 Ga at 2.05–2.06 Å from the defect's middle, 0.0 μB", "binding_eV": {"r²SCAN": 2.22, "HSE06": 2.22}}, "−2": {"r²SCAN at the core": "3 Ga + 1 As at 1.79–2.61 Å from the defect's middle, 1.0 μB, but not stable while the clean core is neutral, so the core itself may hold these carriers", "r²SCAN in the perfect crystal": "3 As + 1 Ga at 2.18–2.40 Å from the defect's middle, 1.0 μB, and metastable, as freeing carriers to a band gains 0.16 eV"}, "−3": {"r²SCAN at the core": "3 Ga at 1.45–2.42 Å from the defect's middle, 0.0 μB, but not stable while the clean core is neutral, so the core itself may hold these carriers", "r²SCAN in the perfect crystal": "3 As + 1 Ga at 2.17–2.53 Å from the defect's middle, 0.0 μB"}}, "charge_levels": {"about": "Transitions between the charges that count, in eV above the perfect crystal's valence edge, so with no shallow, hydrogen-like ones. HSE06 has only the charges that r²SCAN makes stable, or nearly so, in or near its gap, at the core or in the crystal. The core's are given only within the window in which the clean core stays neutral, as judged by the clean array's bands and by opening a bond to trap two carriers. Here it's narrowed by a deeper trap, which separate runs found by relaxing a guest's charged form without the guest.", "r²SCAN": {"crystal's_gap": 0.96, "in_the_perfect_crystal": {"+1/−1": 0.54, "−1/−3": 0.85}, "window": [0.14, 0.79], "at_the_core": {"+1/−1": 0.28}, "binding_eV_with_the_Fermi_level_at_the_window's_ends": [1.7, 2.22]}, "HSE06": {"crystal's_gap": 1.36, "in_the_perfect_crystal": {"+3/+1": 0.07, "+1/−1": 0.76, "−1/−3": 1.18}, "window": [0.17, 1.1], "at_the_core": {"+1/−1": 0.53}, "binding_eV_with_the_Fermi_level_at_the_window's_ends": [1.77, 2.22]}}, "by_place": {"about": "r²SCAN's binding at each unlike place that it relaxed, with the charge +1 there and in the perfect crystal. A vacancy that hopped has no volume here.", "columns": ["x from the core's middle (Å)", "y", "the clean site's volume (% over the crystal's)", "nearest atoms", "binding (eV)"], "rows": [[-0.7, 0.4, null, "1 Ga + 2 As at 1.11–2.69 Å from the defect's middle", 1.7], [-0.7, 0.5, null, "1 Ga + 2 As at 1.21–2.65 Å from the defect's middle", 1.67], [0.6, -0.4, 5.5, "1 As + 3 Ga at 2.54–3.08 Å from the defect's middle", 1.41], [0.6, -0.4, 5.6, "1 As + 3 Ga at 2.54–3.07 Å from the defect's middle", 1.4], [-3.1, -0.2, 5.2, "2 Ga at 2.13–2.28 Å from the defect's middle", 1.27], [-3.1, -0.2, 5.2, "4 Ga + 1 As at 2.95–3.43 Å from the defect's middle", 0.56], [-9.9, -10.1, 0.2, "2 Ga at 2.01–2.03 Å from the defect's middle", 0.06, "between the dislocations"]]}, "structures_in_r²SCAN": {"about": "Of the main states. Atoms are given in Å from the middle of the defect, with z along the line, and at the core y normal to {111}. The crystal's nearest neighbours are 2.45 Å apart.", "clean_core": {"period_ang": 8.02, "in_8.02_ang_of_line": {"rings_of_3_4_5_or_7_atoms": {"5": 4, "7": 8}, "atoms_without_their_four_usual_neighbours": {"As bonded to 1 As and 3 Ga": 2, "Ga bonded to 3 As and 1 Ga": 2}}, "shortest_and_longest_bonds_ang": {"Ga–As": [2.39, 2.62], "As–As": [2.59, 2.59], "Ga–Ga": [2.61, 2.61]}, "least_and_greatest_bond_angle_deg": [91, 127]}, "at_the_core": {"ang_from_the_core's_middle": 0.7, "clean_site's_Voronoi_volume_percent_over_the_crystal's": 5.6, "clean_site's_neighbours": {"As": 1, "Ga": 3}, "electron's_potential_energy_at_the_clean_site_over_the_far_atoms'_eV": -0.39, "nearest_atoms": "3 Ga + 1 As at 2.16–2.66 Å from the defect's middle", "ang_off_its_site": 0.0, "host_atoms_that_moved_over_0.3_bonds": 0, "moment_added_to_the_cell_muB": 0.0, "charge_correction_eV": 0.04, "atoms": ["Ga -1.05 1.04 1.58", "Ga 1.60 0.88 1.22", "As -0.18 -0.08 -2.57", "Ga -0.13 -2.65 0.18", "As 3.18 0.09 -0.79", "Ga 2.03 0.85 -2.80", "As -3.48 0.23 1.05", "As -1.44 3.34 0.41", "As 1.14 -3.25 -1.75", "As -2.47 -3.04 -0.36", "As 1.04 -3.01 2.36", "Ga 3.38 -2.31 -1.28", "As 1.99 3.36 1.79", "Ga 0.80 4.25 -0.11", "Ga -0.11 -2.21 -3.71", "As 3.19 0.17 3.04"]}, "in_the_perfect_crystal": {"nearest_atoms": "2 Ga at 2.01–2.03 Å from the defect's middle", "ang_off_its_site": 0.0, "host_atoms_that_moved_over_0.3_bonds": 0, "moment_added_to_the_cell_muB": 0.0, "charge_correction_eV": 0.06, "atoms": ["Ga -0.98 0.44 -1.70", "Ga -0.12 -2.01 -0.21", "Ga 2.68 0.94 -0.01", "Ga -1.36 0.95 2.34", "As 1.06 -3.10 1.83", "As -1.11 3.04 -1.91", "As -3.42 -0.03 -1.98", "As 0.00 -0.03 -3.95", "As -2.30 -3.22 -0.03", "As 1.12 -3.22 -2.01", "As 3.48 -0.01 2.04", "As 2.31 3.31 0.01", "As -1.15 3.31 2.01", "As 0.02 -0.01 4.05", "As 3.49 -0.02 -2.06", "As -3.53 -0.02 2.00"]}}, "run_times": ["r²SCAN relaxation of the host alone in the dipole's cell, with a search for lower electronic states, in our DFT code (576 atoms): 50 s on one H100.", "a search of a defect's sites and shapes, with the learned potential PET-MAD, 2 runs (576 atoms): 223 to 249 s each on 16 vCPUs (AMD EPYC).", "r²SCAN relaxation of the defect in the dipole's cell, with a search for lower electronic states, in our DFT code, 36 runs (575 atoms): 45 to 152 s each on one H100.", "relaxations with a learned potential, and not DFT, 22 runs (575 atoms): 4 to 20 s each on one shared H100.", "HSE06 single point of the defect in the dipole's cell, with a search for lower electronic states, in our DFT code, 5 runs (575 atoms): 98 to 114 s each on one H100.", "HSE06 single point of the host alone in the dipole's cell, with a search for lower electronic states, in our DFT code (576 atoms): 85 s on one H200.", "r²SCAN relaxation of carriers that the clean core traps, in the dipole's cell, with a search for lower electronic states, in our DFT code, 3 runs (576 atoms): 52 to 392 s each on one H200.", "HSE06 single point of carriers that the clean core traps, in the dipole's cell, with a search for lower electronic states, in our DFT code, 2 runs (576 atoms): 87 to 94 s each on one H200.", "r²SCAN relaxation of carriers that the clean core traps, in the dipole's cell, with a search for lower electronic states, in our DFT code (576 atoms): 57 s on one H100.", "dielectric-dependent r²SCAN hybrid single point of the defect in the dipole's cell, with a search for lower electronic states, in our DFT code (575 atoms): 126 s on one H100.", "dielectric-dependent r²SCAN hybrid single point of the host alone in the dipole's cell, with a search for lower electronic states, in our DFT code (576 atoms): 117 s on one H200.", "r²SCAN relaxation of the host alone in the perfect supercell, with a search for lower electronic states, in our DFT code (576 atoms): 41 s on one H100.", "r²SCAN relaxation of the defect in the perfect supercell, with a search for lower electronic states, in our DFT code, 20 runs (575 atoms): 44 to 157 s each on one H100.", "r²SCAN relaxation of the defect in the perfect supercell, with a search for lower electronic states, in our DFT code, 11 runs (575 atoms): 43 to 133 s each on one H200.", "HSE06 single point of the defect in the perfect supercell, with a search for lower electronic states, in our DFT code (575 atoms): 89 s on one H200.", "HSE06 single point of the host alone in the perfect supercell, with a search for lower electronic states, in our DFT code (576 atoms): 87 s on one H200.", "HSE06 single point of the defect in the perfect supercell, with a search for lower electronic states, in our DFT code, 3 runs (575 atoms): 95 to 100 s each on one H100.", "dielectric-dependent r²SCAN hybrid single point of the defect in the perfect supercell, with a search for lower electronic states, in our DFT code (575 atoms): 127 s on one H100.", "dielectric-dependent r²SCAN hybrid single point of the host alone in the perfect supercell, with a search for lower electronic states, in our DFT code (576 atoms): 114 s on one H200."]}